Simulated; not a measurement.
{"fragment": "Cu(acac)2", "formula": "CuC10H14O4", "covered_by": "H*, 30 in the cell, or 16.4 a nm²", "abbreviations": {"acac": "acetylacetonate, C5H7O2"}, "face": "θ-CuAl₂(001)", "about": "Part of a network of reactions for the thermal atomic layer deposition of CuAl2 on itself. The slab was cut from the crystal at rev-vdW-DF2's lattice (a = 6.044, c = 4.870 Å), and is 7.1 Å thick, with its lowest 55% of atoms held and Al outermost. In rev-vdW-DF2 it had the lowest surface energy of 29 endings of 9 low-index faces that aren't polar, each in its smallest cell, at chemical potentials midway between those of the film's equilibria with its two neighbouring solids. In rev-vdW-DF2's tests of this slab with Cl, CO and an adatom, a finer k-mesh than the energies' moved an energy of adsorption by up to 0.07 eV (5.8%), a wider cell (where the site was the same) by 0.02 eV (1.8%), and more held layers by 0.10 eV (8.0%), where the percentages are of those energies' mean size. The film is taken to be this form of the crystal, though it may grow in another, or be amorphous.", "method": "Plane-wave PAW DFT in our DFT code. rev-vdW-DF2 made the structures and vibrations, from starts that learned potentials proposed, and r²SCAN+rVV10, optB88-vdW and RPBE are single points on those structures. optB88-vdW is close kin to rev-vdW-DF2, so their agreement shows little. RPBE has no dispersion, so it binds large fragments too weakly, to the slab and to each other. A star marks what is adsorbed. Energies are electronic, with no zero-point energy unless they say so. PET-MAD ran with D3 dispersion. The slab is Al80Cu30, with its lowest 60 atoms held, in a cell of 1.83 nm² by 25 Å, with a dipole correction. Its k-mesh is 2×2 shifted for structures and 3×3 for energies, which are extrapolated from a Gaussian smearing of 0.2 eV. Each energy had a search for lower electronic states. rev-vdW-DF2's also tested for a magnet, and the other methods have spin only where it found one. In a bond or a structure the slab's atoms are marked (s) and the layer's (l), and z is from the slab's highest atom under the layer alone. Atoms count as bonded within 1.22 times the sum of their covalent radii plus 0.1 Å, and hollows of different stacking aren't told apart. Wavenumbers are with the slab held still, so by the reduced mass the stretch of a bond to one of its atoms is too low, by up to about half where that atom is much the lighter. The layer is held still too, so the stretch of a heavy atom's bond to one of its light atoms can be several times too low. The layer's copies are spectators, and whatever the equation names is added to them. Every structure has that same count, which stay whole on the slab but are arranged anew, and its energy is taken against the layer alone, as its own search arranged it, which needn't be the lowest way. What is added can squeeze the spectators into the rest of a small cell, which can cost more than on a wide face at this coverage. Only a metal atom that is added, bare or in a complex, may bond to spectators, and not if one of its ligands is their like. Any other bond to one counts as another species, and so as another step. Whether such a layer would form, or last at a process's temperature, isn't tested here.", "the_layer_alone_in_rev-vdW-DF2": {"copies_by_their_bonds": {"H to 1 Al": 14, "H to 2 Al": 14, "H to 1 Al and 1 Cu": 2}, "copies_under_a_slab_atom": 4, "it_rebuilds_the_face": "It moves atoms of the slab by up to about 1.4 Å."}, "known_errors": ["Against 9 binding energies of H, O and small molecules on Ru, Rh and Ir, derived from measurements, the mean absolute error was 0.33 eV (29% of the mean size) in rev-vdW-DF2, 0.49 (43%) in r²SCAN+rVV10, 0.33 (29%) in optB88-vdW and 0.29 (25%) in RPBE. In rev-vdW-DF2, all of them were too strong. RPBE's error is mostly that of NH₃ and two alkanes, which it binds too weakly or not at all. In rev-vdW-DF2, 7 differences between them of over 0.2 eV (0.61 on average) were 25% off, and 100% had the right sign. So rev-vdW-DF2 missed our pass mark (0.2 eV and 25%, with differences under 50% off and 85% right in sign). Trends between faces are barely tested. No measured case had a halogen, a precursor or a large ligand, or was on Mo or a compound.", "In all 26 whole reactions that were checked against tabulated enthalpies (of metal halides, carbonyls and RuO₄), all four methods put the way from the gaseous precursor to the film too far uphill, by a mean 1.6 to 1.9 eV a molecule (47% to 57% of the mean size). Their spread doesn't show this error, and how it's shared among the steps is unknown.", "That check is of clean faces. Among spectators only two values were checked, water's binding among O on Ru and CO's barrier to burning among O on Rh (with 0.44 of a layer, against the measured 0.5), and the mean absolute error was 0.18 eV (20% of the mean size) in rev-vdW-DF2, 0.33 (37%) in r²SCAN+rVV10, 0.18 (21%) in optB88-vdW and 0.27 (30%) in RPBE. These are too few for a pass.", "A lower arrangement may exist. A fragment that is no step's reactant has seldom had such a start.", "Of 161 random states and tops on covered faces, a search twice as long from another seed found one lower by over 0.1 eV for 29 (18%), by 1.12 eV at most, and only a higher one for 25. It found one for 1 of the 2 that had none.", "In 14 random cases with no spin in the narrower cells, VASP's r²SCAN+rVV10 gave the saddles' heights over their two ends within 0.008 eV of this program's on average (1.0% of their mean size), and 0.04 eV at worst."], "search": "The learned potential PET-MAD relaxed 112 starts, and then 160 changes to the lowest. The starts brought the free molecule down onto the layer or into a hole in it, or took its poses from the clean face, so a lower form may lie behind a barrier. One more had DFT's state on the clean face, held while the spectators settled. Some were set aside, as one of the slab's atoms left its site (7 starts); it broke up (3 starts); two spectators came within bonding distance (1 start). Another learned potential relaxed the lowest again. DFT relaxed 3 of the proposed structures.", "reaction": "Cu(acac)2(g) → Cu(acac)2*", "its_energy_eV": {"covered": {"rev-vdW-DF2": -4.18, "r²SCAN+rVV10": -4.3, "optB88-vdW": -4.46, "RPBE": -1.09, "range": "3.37 eV, 96% of their mean size (0.28 eV without RPBE)", "signs": "agree"}, "clean": {"rev-vdW-DF2": -4.62, "r²SCAN+rVV10": -4.73, "optB88-vdW": -4.96, "RPBE": -2.21}}, "rise_from_the_clean_face_eV": {"rev-vdW-DF2": 0.44, "r²SCAN+rVV10": 0.43, "optB88-vdW": 0.49, "RPBE": 1.11, "range": "0.68 eV, 110% of their mean size (0.06 eV without RPBE)", "signs": "agree"}, "entrance": "PET-MAD pressed the molecule through the layer onto the slab and lifted it off in several ways, and DFT relaxed only the highest point of the lowest one or two, with the height of its centre held and springs that keep its bonds from stretching far, which can raise it. A point whose layer then moved by over 0.8 Å is passed over, so the easiest way in may be lower. It lay 3.7 Å from the slab, and at -0.47 eV against the free molecule in rev-vdW-DF2. So no clear barrier over the gas was seen, but the potential may hide one further in.", "in_rev-vdW-DF2": {"bonded": "Cu to 4 Al and 1 Cu; O to 1 Al (×4)", "bonded_on_the_clean_face": "Cu to 4 Al and 1 Cu; O to 1 Al (×3); C to 1 Al; O to 2 Al", "bonds_to_the_slab_Å": {"Cu1–Cu(s)": [2.34], "Cu1–Al(s)": [2.56, 2.57, 2.58, 2.59], "O7–Al(s)": [1.87], "O15–Al(s)": [1.86], "O21–Al(s)": [1.85], "O29–Al(s)": [1.85]}, "own_bonds_Å": {"C2–C6": 1.49, "Cu1–O7": 2.19, "C6–O7": 1.32, "C6–C8": 1.4, "C8–C10": 1.4, "C10–C11": 1.49, "Cu1–O15": 2.22, "C10–O15": 1.31, "C16–C20": 1.49, "Cu1–O21": 2.23, "C20–O21": 1.31, "C20–C22": 1.4, "C22–C24": 1.4, "C24–C25": 1.49, "Cu1–O29": 2.21, "C24–O29": 1.31}, "bader_charge_e": -1.9, "bader_charges_e": {"Cu1": 0.09, "C2": 0.01, "C6": 0.66, "O7": -1.33, "C8": -0.02, "C10": 0.69, "C11": 0.02, "O15": -1.33, "C16": 0.02, "C20": 0.68, "O21": -1.33, "C22": -0.01, "C24": 0.68, "C25": 0.01, "O29": -1.34}, "work_function_eV": {"the_layer_alone": 5.38, "with_it": 3.93}, "to_the_nearest_spectators_Å": ["H28–H(l) 2.18", "H4–H(l) 2.34", "H27–H(l) 2.42"], "structure_Å": "Cu1 0.00 0.00 0.36; C2 -3.38 0.93 2.87; H3 -3.64 0.58 3.88; H4 -4.30 1.08 2.28; H5 -2.90 1.92 2.92; C6 -2.49 -0.02 2.15; O7 -2.06 0.39 0.98; C8 -2.12 -1.25 2.71; H9 -2.57 -1.49 3.68; C10 -1.27 -2.22 2.17; C11 -1.05 -3.53 2.84; H12 0.02 -3.72 2.96; H13 -1.44 -4.34 2.19; H14 -1.57 -3.58 3.81; O15 -0.60 -2.02 1.06; C16 3.34 -1.07 2.98; H17 2.78 -2.01 3.10; H18 3.65 -0.68 3.96; H19 4.23 -1.32 2.38; C20 2.50 -0.09 2.22; O21 2.05 -0.52 1.07; C22 2.20 1.17 2.74; H23 2.65 1.42 3.70; C24 1.39 2.16 2.16; C25 1.19 3.48 2.83; H26 1.76 3.55 3.76; H27 0.12 3.63 3.04; H28 1.49 4.29 2.15; O29 0.73 1.96 1.05; Cu(s) 0.02 -0.06 -1.99; Al(s) 2.29 -0.29 -0.75; Al(s) -0.16 -2.35 -0.72; Al(s) 0.28 2.32 -0.70; Al(s) -2.29 0.02 -0.84; H(l) 2.03 5.97 0.88; H(l) -5.98 1.96 0.91; H(l) -0.99 4.90 1.31"}, "notes": ["Cu(acac)2* is bound differently on the clean face (Cu to 4 Al and 1 Cu; O to 1 Al (×3); C to 1 Al; O to 2 Al), so the two faces' values are of unlike states."], "doubts": ["Some of these results are doubtful; see the notes after them."], "notes_on_the_results": {"doubts": ["Cu(acac)2*, with the layer, moves an atom of the slab by about 1.31 Å, so it doesn't simply lie on the face as that was cut.", "Cu(acac)2* on the clean face moves an atom of the slab by 0.89 Å, so it doesn't simply lie on the face as that was cut.", "On PET-MAD 29 of 64 starts of Cu(acac)2* on the clean face broke up, so it may split as it lands. Its state is only the lowest that stayed whole."]}, "run_times": ["a search for a fragment's layers with the learned potential PET-MAD (153 atoms): 3,264 s on 16 vCPUs (AMD EPYC).", "anneals by molecular dynamics, and relaxations with a learned potential, and not DFT (140 atoms): 100 s on one shared H100.", "relaxations with a learned potential, and not DFT, 2 runs (140 to 169 atoms): 2 to 3 s each on one shared H100.", "rev-vdW-DF2 relaxation of a slab in our DFT code, 8 runs (140 to 169 atoms): 81 to 406 s each on 16 vCPUs (AMD EPYC, Intel Xeon).", "rev-vdW-DF2 single point on a slab in our DFT code, with a search for lower electronic states, 6 runs (140 to 169 atoms): 32 to 454 s each on 16 vCPUs (AMD EPYC, Intel Xeon).", "a search for a fragment's poses with the learned potential PET-MAD (139 atoms): 1,261 s on 16 vCPUs (AMD EPYC).", "a search for a fragment's poses among spectators with the learned potential PET-MAD (169 atoms): 6,897 s on 16 vCPUs (Intel Xeon).", "a search for spectators' places around a held fragment with the learned potential PET-MAD (169 atoms): 1,465 s on 16 vCPUs (Intel Xeon).", "r²SCAN+rVV10 single point on a slab in our DFT code, with a search for lower electronic states, 3 runs (140 to 169 atoms): 163 to 211 s each on 16 vCPUs (AMD EPYC).", "optB88-vdW single point on a slab in our DFT code, with a search for lower electronic states, 3 runs (140 to 169 atoms): 68 to 181 s each on 16 vCPUs (AMD EPYC, Intel Xeon).", "RPBE single point on a slab in our DFT code, with a search for lower electronic states, 3 runs (140 to 169 atoms): 58 to 77 s each on 16 vCPUs (AMD EPYC).", "rev-vdW-DF2 force constants of an adsorbate by finite differences in our DFT code, 5 runs (169 atoms): 820 to 3,416 s each on 16 vCPUs (AMD EPYC, Intel Xeon).", "rev-vdW-DF2 relaxation with a molecule's height held in our DFT code, with the learned potential PET-MAD choosing the steps, 2 runs (169 atoms): 1,138 to 1,187 s each on 16 vCPUs (Intel Xeon).", "rev-vdW-DF2 single point on a slab in our DFT code, with a search for lower electronic states (169 atoms): 272 s on 32 vCPUs (AMD EPYC).", "r²SCAN+rVV10 single point on a slab in our DFT code, with a search for lower electronic states (169 atoms): 327 s on 32 vCPUs (AMD EPYC).", "optB88-vdW single point on a slab in our DFT code, with a search for lower electronic states (169 atoms): 282 s on 32 vCPUs (AMD EPYC).", "RPBE single point on a slab in our DFT code, with a search for lower electronic states (169 atoms): 331 s on 32 vCPUs (Intel Xeon)."]}